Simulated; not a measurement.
{"series": "Rh through openings in monolayer 1T-TiS₂", "what_changes": "the opening", "about": "These values are gathered from the members' own records, and the series may have further members that aren't given here. A pair of members is compared in the methods that have both. The methods disagree on it if two put it in opposite orders, each by more than any stated margin, and it's otherwise too close to tell if one is within that margin. Signs are counted likewise. A percentage is null where the mean size is within the margin. Agreement between methods doesn't show that they're right.", "quantities": [{"quantity": "the barrier for one neutral atom to pass through, from where it lands on the upper face (0 where it falls into the opening; a low one can hide a deep trap, as it leaves out the energy to get away), in eV", "methods_and_checks": ["Plane-wave PAW DFT in our DFT code, on a neutral, free-standing sheet. r²SCAN+rVV10 (in TaS₂ and NbS₂, rev-vdW-DF2) relaxed the minima and paths, which the learned potential PET-MAD-S 1.6 proposed, and the other functionals are single points at its structures. The barriers are unchecked, as we found no measured one for a metal's passage through a known opening. Against related measurements, mostly on supported sheets or bulk crystals, r²SCAN+rVV10 missed two of our marks. Taking a top under the free atom's energy plus 0.3 eV as passable, it gave 4 of 5 reported outcomes (3 of them inferred with DFT's help), but not the only one that was blocked, Au at bilayer silica. For K on graphene it gave a binding 46% (0.46 eV) stronger, and a height just over 7% lower, than those on graphite, against marks of 25% and 7%. It met our marks on 6 bond lengths in graphene's holes (1.2% off on average; 4 are EXAFS fits of N-doped carbon powders) and on adatoms' sites and magnetism (5 of 6 right, but not Co's site). The search can miss a lower path or minimum. A second one, with other random starts and twice the effort, moved 5 of 58 random cases' barriers by over 0.1 eV: one down by 0.4 eV (53%), and four up by 8 to 14%. Another learned potential led DFT to a barrier over 0.1 eV lower in 2 of 27 (by 4 to 5%), and to such a deeper minimum in 1 of 28 (by 7% of its binding). Cells about twice as large moved 10 barriers by 0.05 eV on average (1.5% of their mean, but 45% of the smallest), and their binding energies by up to 7%, though the cases that depend most on the k-mesh weren't among them. In 4 cases VASP, on the same structures, differed by up to 0.02 eV in the barrier (at most 8%) and up to 0.13 eV in the binding energy (29% of that one)."], "members": [{"member": "no defect", "r²SCAN+rVV10": 1.69, "HSE06+rVV10": 1.64, "rev-vdW-DF2": 1.67, "RPBE": 1.68}, {"member": "one S vacancy in the upper face", "note": "A trap lies on the path, out of which the atom has to climb about 1.0 eV in r²SCAN+rVV10, more than the barrier from above.", "r²SCAN+rVV10": 0.77, "HSE06+rVV10": 0.71, "rev-vdW-DF2": 0.72, "RPBE": 1.02}]}, {"quantity": "the atom's binding energy in the deepest minimum that was found at the opening with the sheet's atoms in their places, from the free atom (positive where it binds), in eV", "methods_and_checks": ["Plane-wave PAW DFT in our DFT code, on a neutral, free-standing sheet. r²SCAN+rVV10 (in TaS₂ and NbS₂, rev-vdW-DF2) relaxed the minima and paths, which the learned potential PET-MAD-S 1.6 proposed, and the other functionals are single points at its structures. The barriers are unchecked, as we found no measured one for a metal's passage through a known opening. Against related measurements, mostly on supported sheets or bulk crystals, r²SCAN+rVV10 missed two of our marks. Taking a top under the free atom's energy plus 0.3 eV as passable, it gave 4 of 5 reported outcomes (3 of them inferred with DFT's help), but not the only one that was blocked, Au at bilayer silica. For K on graphene it gave a binding 46% (0.46 eV) stronger, and a height just over 7% lower, than those on graphite, against marks of 25% and 7%. It met our marks on 6 bond lengths in graphene's holes (1.2% off on average; 4 are EXAFS fits of N-doped carbon powders) and on adatoms' sites and magnetism (5 of 6 right, but not Co's site). The search can miss a lower path or minimum. A second one, with other random starts and twice the effort, moved 5 of 58 random cases' barriers by over 0.1 eV: one down by 0.4 eV (53%), and four up by 8 to 14%. Another learned potential led DFT to a barrier over 0.1 eV lower in 2 of 27 (by 4 to 5%), and to such a deeper minimum in 1 of 28 (by 7% of its binding). Cells about twice as large moved 10 barriers by 0.05 eV on average (1.5% of their mean, but 45% of the smallest), and their binding energies by up to 7%, though the cases that depend most on the k-mesh weren't among them. In 4 cases VASP, on the same structures, differed by up to 0.02 eV in the barrier (at most 8%) and up to 0.13 eV in the binding energy (29% of that one)."], "members": [{"member": "no defect", "r²SCAN+rVV10": 4.6, "HSE06+rVV10": 4.03, "rev-vdW-DF2": 5.13, "RPBE": 4.1}, {"member": "one S vacancy in the upper face", "r²SCAN+rVV10": 4.89, "HSE06+rVV10": 4.2, "rev-vdW-DF2": 5.35, "RPBE": 4.27}]}]}